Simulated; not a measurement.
{"formula": "Ba5Ge3F", "space_group": "I4/mcm", "property": "electric field gradients and quadrupole couplings", "method": {"name": "r²SCAN", "program": "dft", "known_error": "In our tests on 74 crystals, 83 quadrupole couplings of various elements lay typically 10% from the measured ones, and within 25% four times in five, though small ones can be far off."}, "notes": ["The gradients are for atoms at rest. Vzz is the tensor's principal value of largest size. A coupling is the size of eQVzz/h, for the isotope's tabulated quadrupole moment Q (Stone, IAEA, INDC(NDS)-0833, 2021). A site's number counts its element's sites in the structure's order."], "caution": "Some of these results are doubtful; see the notes after them.", "structure": {"cell": {"a": 8.528, "c": 16.585}, "sites": [["Ba", "4c", 0, 0, 0], ["Ba", "16l", 0.1708, 0.6708, 0.1498], ["Ge", "4a", 0, 0, 0.25], ["Ge", "8h", 0.395, 0.895, 0], ["F", "4b", 0, 0.5, 0.25]], "relaxed_in": "r²SCAN", "starting_structure": "a calculated one from the Alexandria database"}, "values": {"sites": {"Ba1": {"Vzz_1e21_V_per_m2": 7.56, "asymmetry": 0.0, "Vzz_axis": "along c", "isotope": "137Ba", "quadrupole_coupling_size_MHz": 43.2, "highest_NQR_line_MHz": 21.6}, "Ba2": {"Vzz_1e21_V_per_m2": 2.92, "asymmetry": 0.78, "Vzz_axis": "at 81° to its shortest bond (to F)", "isotope": "137Ba", "quadrupole_coupling_size_MHz": 16.7, "highest_NQR_line_MHz": 9.15}, "Ge1": {"Vzz_1e21_V_per_m2": 4.57, "asymmetry": 0.0, "isotope": "73Ge", "quadrupole_coupling_size_MHz": 21.7, "highest_NQR_line_MHz": 3.61}, "Ge2": {"Vzz_1e21_V_per_m2": -8.22, "asymmetry": 0.37, "isotope": "73Ge", "quadrupole_coupling_size_MHz": 38.9, "highest_NQR_line_MHz": 6.42}, "F": {"Vzz_1e21_V_per_m2": 0.26, "asymmetry": 0.0}}}, "ground_state": {"method": "r²SCAN", "program": "dft", "energy_above_hull_meV_per_atom": 11, "magnetic_order": "none"}, "notes_on_the_results": {"notes": ["At Ge1, Ge2 and F, a coarser mesh of k-points may change the gradient by up to a quarter, or by 0.04 × 10²¹ V/m² where it is small."]}, "run_times": {"this_property": ["r²SCAN single point with electric field gradients, 2 runs (18 atoms): 10 s (147 k-points) and 18 s (392 k-points) on 16 vCPUs (AMD EPYC)."]}}